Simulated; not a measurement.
{"formula": "Mn2Rh9Pd", "space_group": "P4/mmm", "property": "orbital make-up of the electronic states", "method": {"name": "r²SCAN, with Löwdin's projections of the states", "program": "our DFT code", "known_error": "In our tests on 61 crystals, our DFT code and VASP agreed within 0.05 eV on a centre and 1 point on a share nine times in ten, but another choice of orbitals often changes a share by 10 to 60% of itself, and typically moves a centre by 0.1 eV, or by 0.3 for an early metal's d and 0.7 for a metal's p."}, "notes": ["Our DFT code projects the states on free atoms' orbitals, made orthogonal by Löwdin's method, and our own script averages over energy, so counts and shares are approximate.", "A shell's centre is the mean energy of the middle 80% of its filled states, over all its element's atoms, and its marks are the means around their 10% and 90% points. Its count includes its share of the bonds, so a formally empty shell has one too.", "Energies are from the Fermi level, and states are counted down to −12 eV. A shell may have gaps between its marks, so its centre is a mean and needn't be a level. Weight in a distant band can pull a mark far out, and the centre too.", "Densities of states are of both spins, and are converged to about 5%, except beside narrow peaks and in dips. Those at the Fermi level are averaged over about 0.1 eV, so beside a steep edge they take in its tail.", "The rest of the states lies in shells that aren't named, such as most elements' outer s, or in no orbital, as between the atoms. Most metals' empty p shells aren't projected on, so their neighbours' counts and shares take in part of that weight.", "The remaining notes are on the crystal's structure and ground state.", "r²SCAN can give a metal moments that are too large, or that the real one lacks, and can choose the wrong order."], "values": {"filled_shells": {"Mn 3d": {"electrons_per_atom": 5.5, "centre_eV": -2.89, "lower_mark_eV": -4.9, "upper_mark_eV": -0.9}, "Rh 4d": {"electrons_per_atom": 8.2, "centre_eV": -2.84, "lower_mark_eV": -5.2, "upper_mark_eV": -0.6}, "Pd 4d": {"electrons_per_atom": 9.1, "centre_eV": -3.62, "lower_mark_eV": -5.5, "upper_mark_eV": -1.1}}, "states_at_the_fermi_level_per_eV_per_atom": 1.2, "mean_states_per_eV_per_atom_in_ranges_from_the_fermi_level": {"−1.5 to 0 eV": 1.37, "−0.3 to 0 eV": 1.22, "0 to 0.3 eV": 1.15, "0 to 1.5 eV": 0.82}, "shares_at_the_fermi_level_percent": {"Rh 4d": 80, "Mn 3d": 9, "Pd 4d": 5, "the rest": 7}, "states_at_the_fermi_level_per_eV_per_atom_of_its_element": {"Mn 3d": 0.64, "Rh 4d": 1.27, "Pd 4d": 0.68}}, "structure": {"cell": {"a": 3.803, "c": 11.462}, "sites": [["Mn", "2g", 0, 0, 0.3336], ["Rh", "1c", 0.5, 0.5, 0], ["Rh", "2e", 0, 0.5, 0.5], ["Rh", "2h", 0.5, 0.5, 0.3347], ["Rh", "4i", 0, 0.5, 0.1692], ["Pd", "1a", 0, 0, 0]], "relaxed_in": "r²SCAN", "starting_structure": "a calculated one from the Alexandria database"}, "ground_state": {"method": "r²SCAN", "program": "our DFT code", "energy_above_hull_meV_per_atom": 66, "magnetic_order": "antiferromagnetic"}, "notes_on_the_results": {"notes": ["Within 1.5 eV of the Fermi level the density of states, per eV and atom and averaged over about 0.1 eV, is highest (1.61) at −1.10 eV. Within 1.5 eV of the Fermi level it is lowest (0.28) at the upper end of that range."]}, "run_times": {"this_property": ["Our DFT code, r²SCAN single point with density of states (24 atoms, 243 k-points, 867-point k-mesh for the density of states, spin-polarised): 88 s on 16 vCPUs (AMD EPYC)."]}}